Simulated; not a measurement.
{"series": "A free film of tetragonal (P4₂/nmc) Hf0.5Zr0.5O2 with (001) faces, 2 layers of cations thick, bare", "what_changes": "the strain", "about": "These values are gathered from the members' own records, and the series may have further members that aren't given here. A pair of members is compared in the methods that have both. The methods disagree on it if two put it in opposite orders, each by more than any stated margin, and it's otherwise too close to tell if one is within that margin. Signs are counted likewise. A percentage is null where the mean size is within the margin. Agreement between methods doesn't show that they're right.", "quantities": [{"quantity": "the mean surface energy of its two faces, in J/m²", "methods_and_checks": ["Single points, in VASP unless another code is named, on r²SCAN+rVV10 structures that the learned potential PET-MAD searched, at 0 K with static nuclei. One-shot HSE06 is HSE06's energy and levels on r²SCAN+rVV10's orbitals, without self-consistency. r²SCAN+rVV10's bare surface energies, as means over Wulff shapes, against 17 measured on oxides, nearly all by calorimetry on powders: 28% off on average (our mark is 25%), and 7 are too large in size; the changes between them are 79% off (mark 50%), and 37 of 49 go the right way. This missed our marks. The measurements disagree too: monoclinic ZrO2 has 3.45 J/m² by its heat of solution (Radha et al., 2009), and 1.93 by that of adsorbing water (Drazin and Castro, 2015). r²SCAN+rVV10's shifts of the outer atoms, against 18 from diffraction on TiO2, Al2O3, MgO and ZnO: 64% off on average (our mark is 40%), and 12 are too large in size; 16 of 18 have the right sign. This missed our marks. A search with twice the effort, from another seed, found a lower form, by over 0.02 J/m², in 0 of 40 bare films that keep their phase. The largest gain was 0.00 J/m², or 0% of their mean surface energy. The records give the forms so found, but a film with no such start may have missed as much."], "members": [{"member": "at its crystal's own lattice", "note": "It keeps its phase only while its symmetry is held.", "r²SCAN+rVV10": 1.565, "r²SCAN": 1.318, "PBEsol": 1.279, "LDA": 1.568, "one-shot HSE06": 1.179, "HSE06": 1.181}, {"member": "with its lattice free", "r²SCAN+rVV10": 0.992, "r²SCAN": 0.749, "PBEsol": 0.702, "LDA": 0.966, "one-shot HSE06": 0.586, "HSE06": 0.588}], "agreement": {"margin": 0.02, "all methods": {"on_each_member's_sign": {"agree": 2, "disagree": 0}, "on_each_pair's_order": {"agree": 1, "disagree": 0}}, "r²SCAN against r²SCAN+rVV10": {"on_each_member's_sign": {"agree": 2, "disagree": 0}, "on_each_pair's_order": {"agree": 1, "disagree": 0}, "mean_difference": -0.245, "mean_absolute_difference_as_percent_of_the_mean_size": 19.2, "mean_absolute_difference_in_changes_between_members_as_percent_of_their_mean_size": 0.7}, "PBEsol against r²SCAN+rVV10": {"on_each_member's_sign": {"agree": 2, "disagree": 0}, "on_each_pair's_order": {"agree": 1, "disagree": 0}, "mean_difference": -0.288, "mean_absolute_difference_as_percent_of_the_mean_size": 22.5, "mean_absolute_difference_in_changes_between_members_as_percent_of_their_mean_size": 0.7}, "LDA against r²SCAN+rVV10": {"on_each_member's_sign": {"agree": 2, "disagree": 0}, "on_each_pair's_order": {"agree": 1, "disagree": 0}, "mean_difference": -0.0115, "mean_absolute_difference_as_percent_of_the_mean_size": 1.1, "mean_absolute_difference_in_changes_between_members_as_percent_of_their_mean_size": 5.1}, "one-shot HSE06 against r²SCAN+rVV10": {"on_each_member's_sign": {"agree": 2, "disagree": 0}, "on_each_pair's_order": {"agree": 1, "disagree": 0}, "mean_difference": -0.396, "mean_absolute_difference_as_percent_of_the_mean_size": 31.0, "mean_absolute_difference_in_changes_between_members_as_percent_of_their_mean_size": 3.5}, "HSE06 against r²SCAN+rVV10": {"on_each_member's_sign": {"agree": 2, "disagree": 0}, "on_each_pair's_order": {"agree": 1, "disagree": 0}, "mean_difference": -0.394, "mean_absolute_difference_as_percent_of_the_mean_size": 30.8, "mean_absolute_difference_in_changes_between_members_as_percent_of_their_mean_size": 3.5}}}, {"quantity": "the film's energy over the compound's usual crystal, in meV per cation", "methods_and_checks": ["Single points, in VASP unless another code is named, on r²SCAN+rVV10 structures that the learned potential PET-MAD searched, at 0 K with static nuclei. One-shot HSE06 is HSE06's energy and levels on r²SCAN+rVV10's orbitals, without self-consistency. r²SCAN+rVV10's bare surface energies, as means over Wulff shapes, against 17 measured on oxides, nearly all by calorimetry on powders: 28% off on average (our mark is 25%), and 7 are too large in size; the changes between them are 79% off (mark 50%), and 37 of 49 go the right way. This missed our marks. The measurements disagree too: monoclinic ZrO2 has 3.45 J/m² by its heat of solution (Radha et al., 2009), and 1.93 by that of adsorbing water (Drazin and Castro, 2015). r²SCAN+rVV10's shifts of the outer atoms, against 18 from diffraction on TiO2, Al2O3, MgO and ZnO: 64% off on average (our mark is 40%), and 12 are too large in size; 16 of 18 have the right sign. This missed our marks. A search with twice the effort, from another seed, found a lower form, by over 0.02 J/m², in 0 of 40 bare films that keep their phase. The largest gain was 0.00 J/m², or 0% of their mean surface energy. The records give the forms so found, but a film with no such start may have missed as much."], "members": [{"member": "at its crystal's own lattice", "note": "It keeps its phase only while its symmetry is held.", "r²SCAN+rVV10": 1346.8, "r²SCAN": 1168.2, "PBEsol": 1130.2, "LDA": 1338.5, "one-shot HSE06": 1069.0, "HSE06": 1069.0}, {"member": "with its lattice free", "r²SCAN+rVV10": 888.0, "r²SCAN": 712.9, "PBEsol": 668.0, "LDA": 857.4, "one-shot HSE06": 593.9, "HSE06": 595.0}], "agreement": {"margin": 8.0, "all methods": {"on_each_member's_sign": {"agree": 2, "disagree": 0}, "on_each_pair's_order": {"agree": 1, "disagree": 0}}, "r²SCAN against r²SCAN+rVV10": {"on_each_member's_sign": {"agree": 2, "disagree": 0}, "on_each_pair's_order": {"agree": 1, "disagree": 0}, "mean_difference": -177.0, "mean_absolute_difference_as_percent_of_the_mean_size": 15.8, "mean_absolute_difference_in_changes_between_members_as_percent_of_their_mean_size": 0.8}, "PBEsol against r²SCAN+rVV10": {"on_each_member's_sign": {"agree": 2, "disagree": 0}, "on_each_pair's_order": {"agree": 1, "disagree": 0}, "mean_difference": -218.0, "mean_absolute_difference_as_percent_of_the_mean_size": 19.5, "mean_absolute_difference_in_changes_between_members_as_percent_of_their_mean_size": 0.7}, "LDA against r²SCAN+rVV10": {"on_each_member's_sign": {"agree": 2, "disagree": 0}, "on_each_pair's_order": {"agree": 1, "disagree": 0}, "mean_difference": -19.4, "mean_absolute_difference_as_percent_of_the_mean_size": 1.7, "mean_absolute_difference_in_changes_between_members_as_percent_of_their_mean_size": 4.9}, "one-shot HSE06 against r²SCAN+rVV10": {"on_each_member's_sign": {"agree": 2, "disagree": 0}, "on_each_pair's_order": {"agree": 1, "disagree": 0}, "mean_difference": -286.0, "mean_absolute_difference_as_percent_of_the_mean_size": 25.6, "mean_absolute_difference_in_changes_between_members_as_percent_of_their_mean_size": 3.6}, "HSE06 against r²SCAN+rVV10": {"on_each_member's_sign": {"agree": 2, "disagree": 0}, "on_each_pair's_order": {"agree": 1, "disagree": 0}, "mean_difference": -285.0, "mean_absolute_difference_as_percent_of_the_mean_size": 25.5, "mean_absolute_difference_in_changes_between_members_as_percent_of_their_mean_size": 3.3}}}, {"quantity": "the film's gap, in eV", "methods_and_checks": ["Single points, in VASP unless another code is named, on r²SCAN+rVV10 structures that the learned potential PET-MAD searched, at 0 K with static nuclei. One-shot HSE06 is HSE06's energy and levels on r²SCAN+rVV10's orbitals, without self-consistency. The crystals' ionisation energies in HSE06, one-shot or self-consistent, against 9 from photoemission on oxides and GaN: 7% off on average (our mark is 10%), and 3 are too large in size; the changes between them are 71% off (mark 50%), and 24 of 27 go the right way. This missed our marks. A search with twice the effort, from another seed, found a lower form, by over 0.02 J/m², in 0 of 40 bare films that keep their phase. The largest gain was 0.00 J/m², or 0% of their mean surface energy. The records give the forms so found, but a film with no such start may have missed as much. One-shot gaps are wider than self-consistent ones by 10% in TiO2, 32% in CeO2, and within 5% of them in our other compounds that had both."], "members": [{"member": "at its crystal's own lattice", "note": "It keeps its phase only while its symmetry is held.", "r²SCAN+rVV10": 4.32, "one-shot HSE06": 5.55, "HSE06": 5.44}, {"member": "with its lattice free", "r²SCAN+rVV10": 5.31, "one-shot HSE06": 6.58, "HSE06": 6.47}], "agreement": {"margin": 0.05, "all methods": {"on_each_member's_sign": {"agree": 2, "disagree": 0}, "on_each_pair's_order": {"agree": 1, "disagree": 0}}, "one-shot HSE06 against r²SCAN+rVV10": {"on_each_member's_sign": {"agree": 2, "disagree": 0}, "on_each_pair's_order": {"agree": 1, "disagree": 0}, "mean_difference": 1.25, "mean_absolute_difference_as_percent_of_the_mean_size": 26.0, "mean_absolute_difference_in_changes_between_members_as_percent_of_their_mean_size": 4.0}, "HSE06 against r²SCAN+rVV10": {"on_each_member's_sign": {"agree": 2, "disagree": 0}, "on_each_pair's_order": {"agree": 1, "disagree": 0}, "mean_difference": 1.14, "mean_absolute_difference_as_percent_of_the_mean_size": 23.7, "mean_absolute_difference_in_changes_between_members_as_percent_of_their_mean_size": 4.0}}}, {"quantity": "the crystal's ionisation energy through the film's faces, as their mean, in eV", "methods_and_checks": ["Single points, in VASP unless another code is named, on r²SCAN+rVV10 structures that the learned potential PET-MAD searched, at 0 K with static nuclei. One-shot HSE06 is HSE06's energy and levels on r²SCAN+rVV10's orbitals, without self-consistency. The crystals' ionisation energies in HSE06, one-shot or self-consistent, against 9 from photoemission on oxides and GaN: 7% off on average (our mark is 10%), and 3 are too large in size; the changes between them are 71% off (mark 50%), and 24 of 27 go the right way. This missed our marks. A search with twice the effort, from another seed, found a lower form, by over 0.02 J/m², in 0 of 40 bare films that keep their phase. The largest gain was 0.00 J/m², or 0% of their mean surface energy. The records give the forms so found, but a film with no such start may have missed as much. One-shot gaps are wider than self-consistent ones by 10% in TiO2, 32% in CeO2, and within 5% of them in our other compounds that had both."], "members": [{"member": "at its crystal's own lattice", "note": "It keeps its phase only while its symmetry is held.", "r²SCAN+rVV10": 7.48, "one-shot HSE06": 8.21, "HSE06": 8.2}, {"member": "with its lattice free", "r²SCAN+rVV10": 8.0, "one-shot HSE06": 8.72, "HSE06": 8.74}], "agreement": {"margin": 0.05, "all methods": {"on_each_member's_sign": {"agree": 2, "disagree": 0}, "on_each_pair's_order": {"agree": 1, "disagree": 0}}, "one-shot HSE06 against r²SCAN+rVV10": {"on_each_member's_sign": {"agree": 2, "disagree": 0}, "on_each_pair's_order": {"agree": 1, "disagree": 0}, "mean_difference": 0.725, "mean_absolute_difference_as_percent_of_the_mean_size": 9.4, "mean_absolute_difference_in_changes_between_members_as_percent_of_their_mean_size": 1.9}, "HSE06 against r²SCAN+rVV10": {"on_each_member's_sign": {"agree": 2, "disagree": 0}, "on_each_pair's_order": {"agree": 1, "disagree": 0}, "mean_difference": 0.73, "mean_absolute_difference_as_percent_of_the_mean_size": 9.4, "mean_absolute_difference_in_changes_between_members_as_percent_of_their_mean_size": 3.8}}}]}